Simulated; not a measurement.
{"formula": "C13H13NOS", "space_group": "P2_1", "property": "Bader charges", "method": {"name": "r²SCAN+rVV10, with Bader's analysis of the density", "program": "our DFT code", "known_error": "In our tests on over 100 crystals, our DFT code's and VASP's mean charges of an element differed by 0.01 e in the median, and by about 0.3 e at most, in perchlorates, where our DFT code's match a calculation with all the electrons."}, "notes": ["Sites are numbered by element in the order of the structure's list, and are given only where an element's atoms differ by 0.05 e or more.", "A Bader charge is not an oxidation state: in a salt it's usually smaller, and in an alloy it also counts how the atoms share the space.", "Our own script averages the atoms' charges, and gives any maximum of the density on a bond between two like atoms of a non-metal or metalloid to those atoms.", "The remaining notes are on the crystal's structure and ground state.", "In a crystal of molecules, the gap in r²SCAN+rVV10 was typically 35 to 45% narrower than by G₀W₀ in our tests."], "values": {"mean_charges_e": {"C": 0.12, "H": 0.07, "O": -1.24, "N": -1.3, "S": 0.09}, "charges_of_unlike_sites_e": {"C1": -0.04, "C2": -0.04, "C3": 0.37, "C4": -0.05, "C5": -0.1, "C6": -0.05, "C7": 0.0, "C8": -0.06, "C9": -0.04, "C10": -0.09, "C11": -0.03, "C12": 0.33, "C13": 1.37, "H1": 0.09, "H2": 0.07, "H3": 0.12, "H4": 0.07, "H5": 0.05, "H6": 0.04, "H7": 0.06, "H8": 0.05, "H9": 0.04, "H10": 0.05, "H11": 0.06, "H12": 0.05, "H13": 0.11}, "mean_basin_volumes_Å3": {"C": 10.5, "H": 6.6, "O": 17.7, "N": 11.2, "S": 29.3}}, "structure": {"cell": {"a": 6.033, "b": 12.124, "c": 7.827, "beta": 94.67}, "sites": [["C", "2a", 0.0315, 0, 0.0257], ["C", "2a", 0.0628, 0.5665, 0.3136], ["C", "2a", 0.0684, 0.9628, 0.21], ["C", "2a", 0.0829, 0.709, 0.7318], ["C", "2a", 0.086, 0.8368, 0.2277], ["C", "2a", 0.1453, 0.0865, 0.7699], ["C", "2a", 0.1479, 0.2036, 0.3335], ["C", "2a", 0.1773, 0.4796, 0.059], ["C", "2a", 0.1927, 0.0537, 0.9394], ["C", "2a", 0.2079, 0.7996, 0.7181], ["C", "2a", 0.2245, 0.5127, 0.2276], ["C", "2a", 0.2948, 0.1192, 0.3468], ["C", "2a", 0.4483, 0.9389, 0.3232], ["H", "2a", 0.0068, 0.7953, 0.1156], ["H", "2a", 0.0127, 0.8081, 0.3426], ["H", "2a", 0.0743, 0.4872, 0.722], ["H", "2a", 0.1005, 0.5927, 0.4449], ["H", "2a", 0.1395, 0.8742, 0.6581], ["H", "2a", 0.1609, 0.6376, 0.7945], ["H", "2a", 0.2169, 0.281, 0.3842], ["H", "2a", 0.2711, 0.1287, 0.7031], ["H", "2a", 0.3033, 0.4372, -0.0081], ["H", "2a", 0.3548, 0.0712, 0.004], ["H", "2a", 0.3864, 0.4963, 0.2931], ["H", "2a", 0.3805, 0.8013, 0.7688], ["H", "2a", 0.4621, 0.1349, 0.4029], ["O", "2a", 0.3681, 0.4652, 0.6139], ["N", "2a", 0.268, 0.0091, 0.2999], ["S", "2a", 0.3797, 0.8047, 0.2481]], "relaxed_in": "r²SCAN+rVV10", "starting_structure": "a measured one from the Crystallography Open Database"}, "ground_state": {"method": "r²SCAN+rVV10", "program": "our DFT code", "energy_above_hull_meV_per_atom": 200, "magnetic_order": "none"}, "notes_on_the_results": {"notes": ["The remaining notes are on the crystal's structure and ground state.", "Its volume ends 8% smaller than in the measured structure from which it began. The calculation leaves out thermal and zero-point expansion."]}, "run_times": {"this_property": ["Our DFT code, r²SCAN+rVV10 single point with Bader charges (58 atoms, 84 k-points): 45 s on 16 vCPUs (AMD EPYC)."]}}